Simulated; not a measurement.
{"formula": "Mg2Ge", "space_group": "Fm-3m", "property": "point defect", "of": {"defect": "N on Ge's site"}, "method": {"name": "DD-RSH-CAM supercell at one k-point, with the atoms held where r²SCAN left them after a search in PBEsol, and corrected for its size", "program": "VASP 6.6.1, with our DFT code for the band gap and the permittivities, our DFT code for the step to the valence-band top, and pydefect 0.10.1 for the correction", "known_error": "Seventeen donors' levels were 0.19 eV from measured ones on average, but the six deeper than 0.1 eV were 0.4 off and the worst 1.7. Any check of this hybrid's levels against measurement, here or in the notes, used r²SCAN's step from the supercell's highest filled level to the valence-band top. None was repeated with the hybrid's own step, which is used here. That step is calculated in our DFT code, and is taken to be the same in VASP."}, "notes": ["Charges from +1 to −1 were calculated, in a supercell of 48 atoms whose images lie 11.0 Å apart. There, at one mean-value k-point, away from Γ, VASP relaxed nine defect structures with PBEsol, and then, with r²SCAN, the best at each charge that the defect held. A relaxation stops, often at its first step in the second functional, once it is predicted to gain under 4 meV more in the first or 8 meV in the second, and that gain is counted. One that runs out of steps may have up to 50 meV left. The size correction (after Kumagai and Oba) uses a static permittivity of 19.6.", "Only the nearest neighbours are listed, so longer bonds may be left out."], "caution": "Some of these results are doubtful; see the notes after them.", "structure": {"cell": {"a": 6.367}, "sites": [["Mg", "8c", 0.25, 0.25, 0.25], ["Ge", "4a", 0, 0, 0]], "relaxed_in": "r²SCAN", "starting_structure": "a measured one from the Crystallography Open Database"}, "values": {"host_band_gap_eV": 0.49, "stable_charges": [1, 0], "further_charges_may_be_stable": true, "transition_levels": [{"charges": "+1/0", "above_valence_band_eV": 0.4, "below_conduction_band_eV": 0.09}]}, "ground_state": {"method": "r²SCAN", "program": "our DFT code", "energy_above_hull_meV_per_atom": 0, "magnetic_order": "none"}, "notes_on_the_results": {"notes": ["VASP then ran DD-RSH-CAM on three of the defect's structures and on the perfect cell, with the atoms held. Those are the states that were stable in r²SCAN or might become so, and the hybrid hasn't tested any other charge. The valence-band top is the perfect cell's highest level, moved by DD-RSH-CAM's own step from its k-point to the true top, and the gap of 0.5 eV is DD-RSH-CAM's by our DFT code. The step from the perfect cell's highest filled level to the valence-band top is 0.51 eV, by two DD-RSH-CAM runs in our DFT code on r²SCAN's structures: the perfect supercell at its one k-point, and the crystal's own cell on a k-mesh. Having only one k-point shifts that level, usually downwards through the exact exchange, and counting the step from it cancels that error. DD-RSH-CAM's share of exact exchange falls from 100% at short range to 8% at long range, which is the inverse of the crystal's electronic permittivity, and is half way between at 0.4 Å.", "As the Fermi level rises through the gap, the defect's charge goes from +1 to 0. (+1/0) lies 0.40 eV above the valence-band top and 0.09 eV below the conduction-band bottom. No negative state was found to be stable in the gap (though the crossing (0/−1) lies only 0.19 eV inside the conduction band).", "Counting from the valence-band top, the study from r²SCAN's energies, in HSE06's gap of 0.5 eV, has (+1/0) at 0.41 eV. That puts (+1/0) 0.11 eV below HSE06's conduction-band bottom.", "At a charge of +1, it has 4 Mg at 2.14 Å, where Ge had 8 Mg at 2.76 Å (of which 4 Mg are now 3.43 Å away), and lies 0.8 Å off the site. At a charge of 0, with one unpaired electron and 59% of the atoms' spin on one N, it has 4 Mg at 2.09 Å, where Ge had 8 Mg at 2.76 Å (of which 4 Mg are now 3.55 Å away), and lies 1.1 Å off the site.", "At a charge of −1 the extra electrons spread widely from each of the search's usual starting structures that settled in PBEsol, whose conduction band lies too low. So three distorted starting structures were relaxed again at a k-point where that band lies 0.61 eV higher. The lowest structure that kept those electrons localised gave no such state back at the usual k-point, with its atoms held. A DX centre isn't ruled out.", "The remaining notes are on the crystal's structure and ground state.", "In r²SCAN, a gap as narrow as this crystal's is often half the real one, or less."]}, "run_times": {"this_property": ["Our DFT code, r²SCAN DFPT permittivity and Born charges with their ground state (3 atoms, 6×6×6 k-mesh, 9×9×9 k-mesh for the density and further k-points of its own for the field's response): 18 s on 4 vCPUs (AMD EPYC).", "Our DFT code, RPA@r²SCAN dielectric matrix at one q-point with its ground state (3 atoms, 2×2×2 k-mesh, 579 empty bands, 150 eV screening cutoff): 4 s on 4 vCPUs (Intel Xeon).", "Our DFT code, DD-RSH-CAM single point (3 atoms, 6×6×6 k-mesh): 9 s on 16 vCPUs (AMD EPYC).", "Our DFT code, DD-RSH-CAM's screened stand-in single point with band energies (3 atoms, 6×6×6 k-mesh, bands at 1 k-point): 12 s on 16 vCPUs (AMD EPYC).", "Our DFT code, r²SCAN single point (3 atoms, 5×5×5 k-mesh): 3 s on 4 vCPUs (Intel Xeon).", "Our DFT code, HSE06 single point with band energies (3 atoms, 6×6×6 k-mesh, bands at 1 k-point): 9 s on 16 vCPUs (Intel Xeon).", "Our DFT code, r²SCAN single point with band energies (3 atoms, 7×7×7 k-mesh, bands at 4 k-points): 4 s on 4 vCPUs (Intel Xeon).", "Our DFT code, r²SCAN DFPT Γ-point phonons, permittivity and Born charges with their ground state (3 atoms, 6×6×6 k-mesh, 9×9×9 k-mesh for the density and further k-points of its own for the field's response): 27 s on 4 vCPUs (Intel Xeon).", "pydefect, finite-size charge corrections, 11 runs: 1 to 2 s each on 4 vCPUs (AMD EPYC), summing to 20 s.", "Our DFT code, DD-RSH-CAM single point of the perfect supercell for the step to the valence-band top (48 atoms, 1 k-point): 24 s on 16 vCPUs (Intel Xeon).", "Our DFT code, DD-RSH-CAM single point with band edges for the step to the valence-band top (3 atoms, 392 k-points): 17 s on 16 vCPUs (Intel Xeon).", "Its runs, timed or not, include those on the perfect crystal, and the semilocal search for the defect's structures."]}}